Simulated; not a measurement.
{"guest": "H", "face": "Mo(100)", "about": "H on the face and between the atoms under it. That bears on whether it gathers at the face of a growing film of Mo, or is buried in it.", "coverage": "8 H atoms in the cell, or 10.1 on each nm². One goes under the face while the others stay on their sites.", "method": "Plane-wave PAW DFT in VASP 6.6.1, with its usual datasets at 450 eV. rev-vdW-DF2 made the structures, from the proposals of the learned potential PET-MAD. RPBE, BEEF-vdW and r²SCAN+rVV10 are single points on those, with all lengths scaled to each one's own lattice. The face is an ideal one, in a small cell with no other defect, and energies are electronic unless they say otherwise. The slab is Mo56, 9.3 Å thick with its lowest 16 atoms held, in a cell of 0.79 nm² by 22.9 Å. Its k-mesh is 3×3 for structures and 4×4 shifted for energies, which are extrapolated from a Gaussian smearing of 0.2 eV, and have a dipole correction. The slab's runs have no spin, and each state was tested for a magnet from one start in rev-vdW-DF2. Against rev-vdW-DF2's, lengths are +0.9% in RPBE, +0.6% in BEEF-vdW, +0.0% in r²SCAN+rVV10. A depth is measured from the surface that a ball of radius 4 Å traces as it rolls over the film's nuclei. An atom is on the face where that is negative, shallow down to 2.15 Å, and deep from there to 4.3 Å.", "search": "PET-MAD relaxed 64 layers on the lone atom's sites, and DFT 3 of them. The layer is the lowest whose atoms all stay apart and on the face. It was then lowered by 1 move of a single atom to a better site on the face. The atom that goes under is PET-MAD's most weakly bound, among those whose removal moves no other by over 0.9 Å, if there are any. PET-MAD relaxed 480 starts of that atom, on the face and under it, and found 177 minima that leave the other atoms on their sites. DFT relaxed the lowest few of each zone, and also started in up to three shallow holes where PET-MAD has no minimum. A zone's state is the lowest that ended there. Any structure in which whole planes of the film had slid was set aside, even if lower, since these values are for the unfaulted film. PET-MAD then tried 96 bands between near minima, and 48 pushes of the atom. A top is the highest saddle that DFT converged on the lowest route that was found between two states, and was followed down on both sides. A route may begin at any site on the face whose depth is less than −0.8 Å, since moves along the face are taken to be easier. A lower state or route may exist, and a hop this near the face needn't have the bulk's barrier.", "known_errors": ["Our check against measurements, mostly quoted ones, had only lone atoms in pure metals, with no halogen and only two on a lattice site. It added the interstitials' zero-point energies. For the deepest H's energy against the enthalpy of solution in the bulk, in 14 cases (H), rev-vdW-DF2 was off by a mean 0.11 eV (24% of their mean size), and by 21% in the changes between them, which met our mark. The first figure is 42% in RPBE, 52% in BEEF-vdW and 23% in r²SCAN+rVV10. For the face's state against the deepest, beside the enthalpy of segregation, in 15 cases (C, S, Si and H), rev-vdW-DF2 was off by a mean 0.29 eV (23% of their mean size), and by 56% in the changes between them, which missed our mark. The first figure is 25% in RPBE, 25% in BEEF-vdW and 30% in r²SCAN+rVV10. Those on a lattice site were off by 0.70 eV (50%) and 0.75 eV (79%), against measurements that we had marked beforehand as weak.", "For the barriers against measured ones, most of which are of diffusion in the bulk and were set beside the inner hop's, in 15 cases (C, H, N and O), rev-vdW-DF2 was off by a mean 0.24 eV (18% of their mean size), and by 34% in the changes between them, which missed our mark. The first figure is 17% in RPBE, 19% in BEEF-vdW and 19% in r²SCAN+rVV10.", "In random samples, the differences between a case's states and tops moved by a mean 0.01 eV (1% of their mean size) and at most 0.10 eV, in 174 cases, with two more k-points each way in rev-vdW-DF2. Lone atoms' formation energies then moved by a mean 0.01 eV (1% of their mean size) and at most 0.14 eV, in 171 cases. The Bader charges' grid wasn't tested.", "Our DFT code, a second code with its own datasets, differed on the energies between states and tops by a mean 0.02 eV (1% of their mean size) and at most 0.14 eV, in 122 cases, and in r²SCAN+rVV10 by a mean 0.02 eV (1% of their mean size) and at most 0.15 eV, in 122 cases. It didn't repeat the formation energies.", "On lattice sites, a larger slab moved those differences in rev-vdW-DF2 by a mean 0.11 eV (13% of their mean size) and at most 0.53 eV, in 18 cases, and the formation energies by a mean 0.09 eV (5% of their mean size) and at most 0.59 eV, in 20 cases.", "Between the atoms, a larger slab moved those differences in rev-vdW-DF2 by a mean 0.08 eV (4% of their mean size) and at most 0.37 eV, in 9 cases, and the formation energies by a mean 0.05 eV (4% of their mean size) and at most 0.20 eV, in 9 cases.", "With three times the starts, on the same potential, 1 of 119 states and 1 of 15 tops were new or over 0.05 eV lower."], "states": {"on the face": {"mean_formation_energy_eV": {"from": "½ H2, in the gas", "rev-vdW-DF2": -0.62, "RPBE": -0.47, "BEEF-vdW": -0.47, "r²SCAN+rVV10": -0.68, "range": "0.21 eV, 38% of their mean size", "signs": "agree"}, "in_rev-vdW-DF2": {"depth_Å": -1.39, "height_over_the_clean_face's_outermost_atoms_Å": 1.1, "nearest_neighbours_Å": {"Mo": [1.88, 1.91]}, "nearest_other_guest_Å": 2.37, "bader_charge_e": -0.4, "largest_move_of_a_film_atom_Å": 0.25, "strain_energy_of_the_film_without_its_guests_on_the_structures_mesh_eV": 0.49, "wavenumbers_cm-1": "497 1039 1297", "it_and_its_neighbours_Å": "H 0.00 0.00 1.10; Mo -1.01 1.17 0.03; Mo 1.15 -1.08 0.02; H -2.15 -2.11 1.08; H -3.60 0.87 0.54; H 4.42 -4.40 1.12; H -0.06 2.37 1.14; H 4.43 -2.05 1.10; H 2.30 2.32 1.08; H 2.13 -2.26 1.14"}}, "shallow": {"energy_over_that_on_the_face_eV": {"rev-vdW-DF2": 0.98, "RPBE": 0.82, "BEEF-vdW": 0.91, "r²SCAN+rVV10": 0.88, "range": "0.16 eV, 18% of their mean size", "signs": "agree"}, "in_rev-vdW-DF2": {"depth_Å": 0.87, "height_over_the_clean_face's_outermost_atoms_Å": -1.2, "nearest_neighbours_Å": {"Mo": [1.83, 1.83, 1.85, 2.0]}, "nearest_other_guest_Å": 2.37, "bader_charge_e": -0.49, "largest_move_of_a_film_atom_Å": 0.58, "strain_energy_of_the_film_without_its_guests_on_the_structures_mesh_eV": 0.91, "wavenumbers_cm-1": "705 1464 1568", "it_and_its_neighbours_Å": "H 0.00 0.00 -1.20; Mo 0.84 -0.76 0.24; Mo -1.73 -0.56 -1.43; Mo 0.56 1.75 -1.37; Mo 0.59 -0.53 -3.04; H 1.94 -1.56 1.53; H 0.97 1.23 0.58; H -0.61 -3.90 1.18; H 3.68 3.01 1.23; H -0.54 -1.66 1.17; H -2.68 2.95 1.43; H -2.84 -1.86 1.30"}}, "deep": {"energy_over_that_on_the_face_eV": {"rev-vdW-DF2": 1.08, "RPBE": 1.01, "BEEF-vdW": 1.07, "r²SCAN+rVV10": 1.09, "range": "0.08 eV, 8% of their mean size", "signs": "agree"}, "in_rev-vdW-DF2": {"depth_Å": 4.21, "height_over_the_clean_face's_outermost_atoms_Å": -4.58, "nearest_neighbours_Å": {"Mo": [1.84, 1.84, 1.85, 1.85]}, "nearest_other_guest_Å": 5.69, "bader_charge_e": -0.48, "largest_move_of_a_film_atom_Å": 0.38, "strain_energy_of_the_film_without_its_guests_on_the_structures_mesh_eV": 0.7, "wavenumbers_cm-1": "1026 1399 1567", "it_and_its_neighbours_Å": "H 0.00 0.00 -4.58; Mo 0.54 0.55 -2.91; Mo 0.53 0.53 -6.26; Mo -1.78 0.52 -4.57; Mo 0.52 -1.78 -4.58; H 1.69 -0.53 1.17; H 0.19 2.40 0.58; H -0.68 -2.86 1.17; H 3.70 3.97 1.19; H -0.63 -0.54 1.11; H -2.79 3.88 1.16; H -2.92 -0.80 1.24"}}}, "barriers": {"rates": "By transition-state theory for one atom, at kT/h over the highest in free energy of the top and the two states, with no tunnelling or count of equivalent paths. Only that atom vibrates, harmonically and as in rev-vdW-DF2, with modes under 50 cm⁻¹ raised to that. At a top it has the two modes across its own motion.", "°C": [200, 300, 400], "from the face to the shallow state": {"route": "PET-MAD's route has 2 saddles, of which DFT tried the highest 2.", "inward": {"barrier_eV": {"rev-vdW-DF2": 0.99, "RPBE": 0.83, "BEEF-vdW": 0.91, "r²SCAN+rVV10": 0.89, "range": "0.16 eV, 18% of their mean size"}, "rev-vdW-DF2_zero_point_change_to_the_top_eV": 0.03, "rev-vdW-DF2_prefactor_at_300_°C_per_s": "7.8e+12", "log10_rate_constant_per_s": {"rev-vdW-DF2": [1.9, 3.8, 5.3], "RPBE": [3.6, 5.3, 6.5], "BEEF-vdW": [2.7, 4.5, 5.8], "r²SCAN+rVV10": [2.9, 4.7, 6.0], "range": [1.7, 1.5, 1.2]}}, "outward": {"barrier_eV": {"rev-vdW-DF2": 0.01, "RPBE": 0.01, "BEEF-vdW": 0.01, "r²SCAN+rVV10": 0.01, "range": "0.00 eV, of values near zero"}, "rev-vdW-DF2_zero_point_change_to_the_top_eV": -0.03, "rev-vdW-DF2_prefactor_at_300_°C_per_s": "9.8e+12", "log10_rate_constant_per_s": {"rev-vdW-DF2": [13.0, 13.1, 13.1], "RPBE": [13.0, 13.1, 13.1], "BEEF-vdW": [13.0, 13.1, 13.1], "r²SCAN+rVV10": [13.0, 13.1, 13.1], "range": [0.0, 0.0, 0.0]}}, "top_in_rev-vdW-DF2": {"depth_Å": 0.67, "height_over_the_clean_face's_outermost_atoms_Å": -1.02, "nearest_neighbours_Å": {"Mo": [1.8, 1.81, 1.82, 2.21]}, "nearest_other_guest_Å": 2.26, "bader_charge_e": -0.49, "largest_move_of_a_film_atom_Å": 0.61, "strain_energy_of_the_film_without_its_guests_on_the_structures_mesh_eV": 0.93, "wavenumbers_cm-1": "1547 1723", "it_and_its_neighbours_Å": "H 0.00 0.00 -1.02; Mo -1.62 -0.67 -1.44; Mo 0.97 -0.86 0.25; Mo 0.69 1.65 -1.37; Mo 0.70 -0.62 -3.02; H 2.08 -1.68 1.53; H 1.12 1.11 0.60; H -0.49 -4.01 1.17; H 3.79 2.91 1.23; H -0.42 -1.76 1.16; H -2.56 2.85 1.43; H -2.72 -1.96 1.30"}, "minima_on_its_two_sides_in_rev-vdW-DF2": {"outer": {"is": "with a further guest on another site", "depth_Å": -0.25, "eV_against_the_top_on_the_structures_mesh": -0.7}, "inner": {"is": "shallow", "depth_Å": 0.87, "eV_against_the_top_on_the_structures_mesh": -0.01}}}, "from the shallow state to the deep state": {"route": "PET-MAD's route has 6 saddles, of which DFT tried the highest 4. DFT tried the tops of 2 routes.", "inward": {"barrier_eV": {"rev-vdW-DF2": 0.32, "RPBE": 0.4, "BEEF-vdW": 0.37, "r²SCAN+rVV10": 0.43, "range": "0.11 eV, 29% of their mean size"}, "rev-vdW-DF2_zero_point_change_to_the_top_eV": -0.02, "rev-vdW-DF2_prefactor_at_300_°C_per_s": "9.9e+12", "log10_rate_constant_per_s": {"rev-vdW-DF2": [9.8, 10.4, 10.8], "RPBE": [8.9, 9.7, 10.2], "BEEF-vdW": [9.2, 9.9, 10.4], "r²SCAN+rVV10": [8.6, 9.4, 10.0], "range": [1.2, 1.0, 0.8]}}, "outward": {"barrier_eV": {"rev-vdW-DF2": 0.22, "RPBE": 0.21, "BEEF-vdW": 0.21, "r²SCAN+rVV10": 0.23, "range": "0.02 eV, 9% of their mean size"}, "rev-vdW-DF2_zero_point_change_to_the_top_eV": -0.04, "rev-vdW-DF2_prefactor_at_300_°C_per_s": "1.1e+13", "log10_rate_constant_per_s": {"rev-vdW-DF2": [11.1, 11.5, 11.7], "RPBE": [11.2, 11.5, 11.8], "BEEF-vdW": [11.1, 11.5, 11.8], "r²SCAN+rVV10": [10.9, 11.4, 11.7], "range": [0.3, 0.1, 0.1]}}, "top_in_rev-vdW-DF2": {"depth_Å": 3.8, "height_over_the_clean_face's_outermost_atoms_Å": -4.21, "nearest_neighbours_Å": {"Mo": [1.77, 1.77, 1.82]}, "nearest_other_guest_Å": 5.32, "bader_charge_e": -0.47, "largest_move_of_a_film_atom_Å": 0.39, "strain_energy_of_the_film_without_its_guests_on_the_structures_mesh_eV": 0.75, "wavenumbers_cm-1": "1358 2024", "it_and_its_neighbours_Å": "H 0.00 0.00 -4.21; Mo -1.45 0.93 -4.60; Mo 0.94 -1.45 -4.60; Mo 0.92 0.93 -2.95; H 2.06 -0.15 1.16; H 0.56 2.77 0.57; H -0.30 -2.48 1.16; H 4.08 4.33 1.18; H -0.26 -0.17 1.10; H -2.41 4.26 1.15; H -2.55 -0.43 1.24"}, "minima_on_its_two_sides_in_rev-vdW-DF2": {"outer": {"is": "deep", "depth_Å": 3.34, "eV_against_the_top_on_the_structures_mesh": -0.16}, "inner": {"is": "deep", "depth_Å": 4.21, "eV_against_the_top_on_the_structures_mesh": -0.22}}}}, "doubts": ["Some of these results are doubtful; see the notes after them."], "notes_on_the_results": {"doubts": ["The shallow state isn't the lowest that was found. A structure with a further guest on another site lies 0.21 eV lower, in rev-vdW-DF2 on the structures' mesh, and such structures weren't sought for themselves."]}, "run_times": ["rev-vdW-DF2 single points on a crystal at several volumes in VASP (1 atoms): 353 s on 16 vCPUs (AMD EPYC).", "RPBE single points on a crystal at several volumes in VASP (1 atoms): 25 s on 16 vCPUs (AMD EPYC).", "BEEF-vdW single points on a crystal at several volumes in VASP (1 atoms): 420 s on 16 vCPUs (AMD EPYC).", "r²SCAN+rVV10 single points on a crystal at several volumes in VASP (1 atoms): 94 s on 16 vCPUs (AMD EPYC).", "a search with the learned potential PET-MAD, 11 runs (56 to 64 atoms): 18 to 1,289 s each on 16 vCPUs (AMD EPYC, Intel Xeon).", "rev-vdW-DF2 relaxation of a slab in VASP, with the learned potential PET-MAD choosing the steps, 25 runs (56 to 64 atoms): 1,454 to 4,409 s each on 16 vCPUs (AMD EPYC, Intel Xeon).", "rev-vdW-DF2 single point on a slab in VASP, with Bader's charges by critic2, 10 runs (56 to 64 atoms): 732 to 1,807 s each on 16 vCPUs (AMD EPYC, Intel Xeon).", "RPBE, BEEF-vdW and r²SCAN+rVV10 single points on a slab in VASP, 6 runs (56 to 64 atoms): 2,945 to 4,853 s each on 16 vCPUs (AMD EPYC, Intel Xeon).", "rev-vdW-DF2 test for spin in VASP (56 atoms): 5,127 s on 16 vCPUs (AMD EPYC).", "rev-vdW-DF2 test for spin, force constants of a guest, and single point without it in VASP, 5 runs (64 atoms): 3,453 to 13,182 s each on 16 vCPUs (AMD EPYC).", "rev-vdW-DF2 search for a saddle in VASP, with the learned potential PET-MAD choosing the steps, 8 runs (64 atoms): 1,589 to 5,306 s each on 16 vCPUs (AMD EPYC, Intel Xeon).", "rev-vdW-DF2 relaxations from a saddle's two sides in VASP, with the learned potential PET-MAD choosing the steps, 3 runs (64 atoms): 3,501 to 7,169 s each on 16 vCPUs (AMD EPYC).", "rev-vdW-DF2 band between two minima in VASP, with the learned potential PET-MAD choosing the steps (64 atoms): 8,540 s on 32 vCPUs (Intel Xeon).", "rev-vdW-DF2 relaxation of a molecule, and its single points in four functionals, in VASP (2 atoms): 132 s on 16 vCPUs (AMD EPYC)."]}